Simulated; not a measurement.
{"title": "Diffusion of La through Zr, by vacancies", "series": ["Guests in Zr, on the host's site", "La in elemental metals, on the host's site"], "method": "Plane-wave PAW DFT in our DFT code, in a neutral periodic cell of the ideal crystal, of fixed size, at 0 K, with no zero-point energy or spin–orbit coupling. The learned potential PET-MAD-S 1.6 proposed starting structures, and gives none of the values. r²SCAN relaxed them with quicker settings: a 2×2×2 k-mesh, a smearing of 0.2 eV, coarser grids, larger cores for a host's late metals, and plane waves that fade out around 390 eV. r²SCAN's energies are single points at those structures, on a 5×5×4 mesh (interpolated from a coarser one) with that cutoff at 390 eV and a search for lower electronic and magnetic states, and are extrapolated from a smearing of 0.1 eV to none. PBEsol, RPBE and optB86b-vdW gave single points on the coarse mesh, with spin only where r²SCAN has moments and with those structures stretched to each one's own lattice, and take r²SCAN's correction for the mesh.", "search": "The potential found 7 forms and tried 33 paths between them. r²SCAN then made 9 relaxations, screened the saddles that could matter by single points, and made 11 climbing-image elastic bands, from bent starts. No saddle's vibrations were calculated. The search allows one vacancy, within 5.8 Å of the guest, and at most one host atom on a wrong site, so it leaves out clusters of vacancies. This is diffusion through the perfect lattice, while in a real film grain boundaries are often much faster.", "definitions": "The migration barrier is the highest saddle of the lowest path found on which the guest can travel without end, over the defect's lowest form. The pair has to travel as a whole, so the vacancy must also get round the guest, or leave it and come back. A binding energy is positive where the two attract. The activation energies are the highest saddle over the lone guest on its site, with and without the cost of making the vacancy, and hold at low temperature while few guests are paired. But where a vacancy costs less than the binding energy, most guests on these sites are paired in equilibrium, so the one with equilibrium vacancies counts from the pair, and equals the migration barrier. Clusters aren't allowed for. A guest that prefers another sort of site has to pay that difference too. A removed host atom joins the host. A relaxation volume is by how much the defect would swell the crystal at a fixed shape (which the bulk modulus also assumes), and directions are on the conventional cell's three axes.", "known_errors": "Against measurements, the main method's activation energies were 7% off on average (0.23 eV, and at worst 32% too low, for Pt in Pt) for self-diffusion in 9 metals, and 6% off on average (0.22 eV, and at worst 17% too high, for Al in Zr) for 14 solutes in Ni, W, Ti and Zr. Differences between guests in one host were off by 0.28 eV, which is 74% of their mean size, and 10 of the 11 over 0.3 eV had the right sign. That misses our mark for the differences. The barrier wasn't checked apart from the other terms. In tests, a final mesh 1.6 times as dense moved 9 barriers by 0.01 eV on average (0.4% of their size, and 0.03 eV at most), and 21 vacancies' formation energies by 0.03 eV on average (1.4% of their size, and 0.13 eV at most). Cells of twice the size moved 14 barriers by 0.09 eV on average (3.0% of their size, and 0.39 eV at most), and 12 vacancies' formation energies by 0.07 eV on average (2.3% of their size, and 0.29 eV at most). VASP in our DFT code's place moved 7 barriers by 0.01 eV on average (0.3% of their size, and 0.02 eV at most), and 4 vacancies' formation energies by 0.01 eV on average (0.3% of their size, and 0.02 eV at most). The search can miss a lower path or form. Of 53 routes that a test searched again, twice as hard and with other potentials, 4 ended with a saddle or a resting form over 0.1 eV lower, and 2 with one that much higher, by up to 23% of the barrier. Binding energies are less sure in proportion. The denser mesh moved 7 of them by 0.03 eV on average (9% of their size, and 0.06 eV at most), and the larger cells moved 10 by 0.04 eV (10%, and 0.14 eV at most).", "host": {"name": "Zr", "structure": "hexagonal close-packed", "space_group": "P6_3/mmc (194)", "r²SCAN lattice constants, Å": [3.245, 3.245, 5.155], "r²SCAN bulk modulus, GPa": 95, "supercell": "96 sites, at least 12.98 Å from their images"}, "values": {"migration barrier, eV": {"r²SCAN": 0.93, "PBEsol": 0.8, "RPBE": 0.83, "optB86b-vdW": 0.79}, "vacancy's formation energy, eV": {"r²SCAN": 2.29, "PBEsol": 2.18, "RPBE": 2.05, "optB86b-vdW": 2.17}, "activation energy with equilibrium vacancies, eV": {"r²SCAN": 2.74, "PBEsol": 2.51, "RPBE": 2.46, "optB86b-vdW": 2.51}, "binding energy of the lowest pair, eV": {"r²SCAN": 0.48, "PBEsol": 0.47, "RPBE": 0.41, "optB86b-vdW": 0.44}, "activation energy at a fixed concentration of vacancies, eV": {"r²SCAN": 0.45, "PBEsol": 0.33, "RPBE": 0.41, "optB86b-vdW": 0.34}, "r²SCAN binding energy of a pair 5.62 Å apart, partly with the quicker settings, eV": -0.02, "the path's highest hop that moves the guest": {"in which": "an atom of Zr moves 3.04 Å and the guest moves 1.64 Å", "its top over the lowest pair, eV": {"r²SCAN": 0.93, "PBEsol": 0.83, "RPBE": 0.83, "optB86b-vdW": 0.81}}, "directions": "That barrier is for travel in all three dimensions.", "agreement": "r²SCAN, PBEsol, RPBE and optB86b-vdW put the migration barrier from 0.79 to 0.93 eV, a spread of 15% of r²SCAN's value."}, "rates": {"about": "Each is log₁₀ of a rate in s⁻¹, as ν exp(−E/kT) with that functional's energy. ν is 1.9 THz, the frequency in a sine-shaped well of the limiting hop's r²SCAN height, length and mass. That leaves out the entropy and the number of equivalent hops, which can add two or more decades, and an error of 0.1 eV is 0.75 decades at 400 °C.", "one pair's passages over the highest saddle": {"100 °C": {"r²SCAN": -0.3, "PBEsol": 1.5, "RPBE": 1.1, "optB86b-vdW": 1.7}, "400 °C": {"r²SCAN": 5.3, "PBEsol": 6.3, "RPBE": 6.1, "optB86b-vdW": 6.4}, "800 °C": {"r²SCAN": 7.9, "PBEsol": 8.5, "RPBE": 8.4, "optB86b-vdW": 8.6}}, "one guest atom's, with equilibrium vacancies": {"100 °C": {"r²SCAN": -24.7, "PBEsol": -21.6, "RPBE": -21.0, "optB86b-vdW": -21.6}, "400 °C": {"r²SCAN": -8.2, "PBEsol": -6.5, "RPBE": -6.2, "optB86b-vdW": -6.5}, "800 °C": {"r²SCAN": -0.6, "PBEsol": 0.5, "RPBE": 0.7, "optB86b-vdW": 0.5}}}, "the lowest form, in r²SCAN": {"form": "The guest lies off the sites, 0.87 Å from the nearest. Empty sites: Zr (0.9 Å from the guest), Zr (2.3 Å from the guest).", "guest's nearest atoms' distances, Å": {"Zr": [3.08, 3.09, 3.13, 3.13, 3.37, 3.37, 3.55, 3.74, 3.74, 3.87, 3.87, 3.94, 3.94]}, "guest's moment, μB": 0.0, "relaxation volume, Å³": -2.1, "atoms around the guest (x y z from it, Å)": "Zr 2.97 0.26 -0.80; Zr 1.26 -2.70 -0.80; Zr -2.29 -0.71 2.02; Zr -0.54 2.34 2.02; Zr 1.18 3.08 -0.68; Zr -2.08 -2.57 -0.68; Zr 1.23 -0.72 -3.25; Zr -2.07 3.04 -0.67"}, "the highest saddle, in r²SCAN": {"on a hop in which": "an atom of Zr moves 3.04 Å and the guest moves 1.64 Å", "guest's nearest atoms' distances, Å": {"Zr": [3.14, 3.16, 3.18, 3.21, 3.27, 3.29, 3.43, 3.44, 3.46, 3.5, 3.58, 3.81]}, "guest's moment, μB": 0.01, "relaxation volume, Å³": -2.6, "atoms around the guest (x y z from it, Å)": "Zr 1.24 2.89 0.03; Zr 1.15 -1.07 2.74; Zr 1.32 -1.09 -2.67; Zr 1.39 -2.89 -0.02; Zr -0.37 1.89 -2.64; Zr -0.44 1.92 2.64; Zr -1.99 2.79 0.01; Zr -2.01 -1.00 -2.61; Zr -2.08 -0.97 2.59; Zr -1.97 -2.89 -0.01"}, "path": {"about": "Energies here are r²SCAN's with the quicker settings, over form A, which is the lowest with the final ones. These hops can be repeated without end, and each round advances the guest by 2.58 Å along [0 0 1] on average.", "forms": {"A": {"energy, eV": 0.0, "form": "The guest lies off the sites, 0.87 Å from the nearest. Empty sites: Zr (0.9 Å from the guest), Zr (2.3 Å from the guest)."}, "B": {"energy, eV": 0.54, "form": "The guest is on a site of Zr, 0.02 Å from its centre. Empty site: Zr (5.6 Å from the guest)."}, "C": {"energy, eV": 0.06, "form": "The guest lies off the sites, 1.62 Å from the nearest. Empty sites: Zr (1.6 Å from the guest), Zr (1.6 Å from the guest)."}}, "hops": [{"from": "A", "to": "B", "in which": "an atom of Zr moves 3.09 Å", "top, eV": 0.89}, {"from": "B", "to": "C", "in which": "an atom of Zr moves 3.04 Å and the guest moves 1.64 Å", "top, eV": 0.93}, {"from": "C", "to": "B", "in which": "an atom of Zr moves 3.04 Å and the guest moves 1.64 Å", "top, eV": 0.93}, {"from": "B", "to": "A", "in which": "an atom of Zr moves 3.09 Å", "top, eV": 0.89}, {"from": "A", "to": "A", "in which": "the guest moves 1.44 Å", "top, eV": 0.09}]}, "run_times": ["r²SCAN relaxation of the perfect supercell, in our DFT code (96 atoms): 91 s on 16 vCPUs (AMD EPYC).", "r²SCAN single points at the full cutoff, on the fine mesh with a search for lower electronic states, and on the coarse mesh, in our DFT code, 2 runs (95 to 96 atoms): 557 to 639 s each on 16 vCPUs (AMD EPYC).", "single points in PBEsol, RPBE, optB86b-vdW, in our DFT code, 2 runs (95 to 96 atoms): 147 to 154 s each on 8 vCPUs (AMD EPYC).", "relaxations of a reference crystal or molecule in each functional, in our DFT code, 4 runs (2 to 4 atoms): 6 to 21 s each on 8 vCPUs (AMD EPYC).", "a search for forms and paths with the learned potential PET-MAD-S 1.6, which only proposes structures (95 atoms): 216 s on 8 vCPUs (Intel Xeon).", "a stretch of the search for the lowest path, which is many r²SCAN relaxations and elastic bands, in our DFT code (95 atoms): 272 s on one H100.", "r²SCAN single points at the full cutoff, on the fine mesh with a search for lower electronic states, and on the coarse mesh, in our DFT code, 7 runs (95 to 96 atoms): 33 to 65 s each on one H100.", "single points in PBEsol, RPBE, optB86b-vdW, in our DFT code, 2 runs (95 to 96 atoms): 19 to 64 s each on one H100.", "a search for single sites' forms with the learned potential PET-MAD-S 1.6, which only proposes structures, 2 runs (95 to 96 atoms): 70 to 129 s each on 4 vCPUs (AMD EPYC).", "r²SCAN relaxations of one site, in our DFT code, 2 runs (95 to 96 atoms): 86 to 178 s each on 8 vCPUs (AMD EPYC, AMD EPYC 9755)."]}